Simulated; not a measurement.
{"formula": "NaPrTiO4", "space_group": "P4/nmm", "property": "surface energy and band edges", "of": {"face": "(1 0 1)", "termination": "O, with Pr at 0.46 Å beneath it as cut"}, "method": {"name": "r²SCAN on a slab, with HSE06 for the band edges that are marked so", "program": "our DFT code", "known_error": "In our tests on ten faces, ionisation energies were on average 0.4 eV off in HSE06 and 0.8 in r²SCAN, and up to 1.1 and 1.7 too low (MgO), and seven faces' affinities 0.3 and 0.4 eV off on average, and up to 0.9 and 1.2; the surface energy is untested."}, "notes": ["The cut parts a slightly buckled plane of atoms, and a face that ends in the whole plane can have very different values.", "The cut breaks 19.7 Na–O (2.64 to 3.00 Å), 11.8 Pr–O (2.51 to 2.69 Å) and 3.9 Ti–O (1.93 Å) bonds per nm², for the two new faces together.", "The band edges leave out the 4f levels of Pr, which may really lie in the gap and set the ionisation energy or the affinity.", "The slab is bare and stoichiometric. A learned potential (PET-OMat) chose its cut and starting positions, from which r²SCAN relaxed it, with its middle held. A reconstruction may have been missed.", "The remaining notes are on the crystal's structure and ground state.", "Pr is calculated as trivalent, with its 4f electrons held in the core, so their moment and levels are left out. Its PAW file is pslibrary's, regenerated with an added f projector that was set by agreement with VASP.", "Pr's filled 4f level can really lie above the anions' bands, and narrow the gap greatly.", "The gap in r²SCAN is usually too narrow, unless a real 4f level lies inside it."], "caution": "Some of these results are doubtful; see the notes after them.", "values": {"surface_energy_J_per_m2": 1.03, "ionisation_energy_eV": 5.22, "electron_affinity_eV": 2.19, "ionisation_energy_hse06_eV": 5.93, "electron_affinity_hse06_eV": 1.66, "gap_at_face_eV": 3.03, "tensile_surface_stress_averaged_over_directions_N_per_m": 1.3, "outer_atoms_move_out_from_slab_middle_A": {"O": -0.07}}, "structure": {"origin_choice": 2, "cell": {"a": 3.734, "c": 13.087}, "sites": [["Na", "2c", 0.25, 0.25, 0.0826], ["Pr", "2c", 0.25, 0.25, 0.3903], ["Ti", "2c", 0.25, 0.25, 0.7749], ["O", "2c", 0.25, 0.25, 0.5715], ["O", "2c", 0.25, 0.25, 0.9081], ["O", "4f", 0.75, 0.25, 0.262]], "relaxed_in": "r²SCAN", "starting_structure": "a calculated one from the Materials Project", "slab": {"atoms": 70, "thickness_A": 18.0, "surface_cell": {"a": 3.73, "b": 13.61, "gamma": 90.0}}}, "ground_state": {"method": "r²SCAN", "program": "our DFT code", "energy_above_hull_meV_per_atom": 0, "magnetic_order_without_4f_moments": "none"}, "notes_on_the_results": {"notes": ["The surface stress isn't converged with thickness: a thinner slab gives 1.6 N/m.", "Another cut of this face gives 1.12 J/m²."]}, "run_times": {"this_property": ["The learned potential PET-OMat, first guess at the structure, which DFT may not use (14 atoms): 8 s on 4 vCPUs (AMD EPYC).", "The learned potential PET-OMat, screening and relaxations of candidate slabs, 3 runs (at most 128 atoms): from 91 s (1 face) to 5.5 min (12 faces) on 16 vCPUs (AMD EPYC), summing to 9.1 min.", "Our DFT code, r²SCAN relaxation in a fixed cell (14 atoms, 25 k-points, cell with vacuum, 5 steps): 12 s on 4 vCPUs (AMD EPYC).", "Our DFT code, r²SCAN relaxation in a fixed cell, 7 runs (cell with vacuum): from 10 s (28 atoms, 25 k-points, 2 steps) to 62 s (70 atoms, 10 k-points, 9 steps) on 16 vCPUs (AMD EPYC), summing to 4.2 min.", "Our DFT code, r²SCAN single point, 9 runs: from 8 s (14 atoms, 16 k-points, cell with vacuum) to 29 s (42 atoms, 4 k-points, cell with vacuum) on 4 vCPUs (AMD EPYC), summing to 2.6 min.", "Our DFT code, r²SCAN single point, 6 runs (12 k-points, cell with vacuum): from 17 s (42 atoms) to 60 s (70 atoms) on 16 vCPUs, summing to 3.1 min.", "Our DFT code, r²SCAN single point with band energies, 4 runs (cell with vacuum): from 12 s (28 atoms, 36 k-points, bands at 23 k-points) to 68 s (70 atoms, 12 k-points, bands at 21 k-points) on 16 vCPUs, summing to 3.2 min.", "Our DFT code, r²SCAN single point with band energies (14 atoms, 36 k-points, bands at 1 k-point): 6 s on 4 vCPUs (AMD EPYC).", "Our DFT code, HSE06 single point with band energies (14 atoms, 36 k-points, bands at 2 k-points): 43 s on 16 vCPUs (AMD EPYC).", "Our DFT code, HSE06 single point, 4 runs (cell with vacuum): from 36 s (14 atoms, 16 k-points) to 10 min (42 atoms, 4 k-points) on 16 vCPUs (AMD EPYC), summing to 22 min.", "Together these used 11 vCPU-hours.", "These runs were for 4 cuts of its faces together."]}}